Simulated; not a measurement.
{"series": "the passivants of one O vacancy (at O79, a vacancy of O) in a stack of amorphous Al₂O₃ on amorphous In₃GaZn₂O₈, by the passivant", "what_changes": "the passivant", "about": "These values are gathered from the members' own records, and the series may have further members that aren't given here. A pair of members is compared in the methods that have both. The methods disagree on it if two put it in opposite orders, each by more than any stated margin, and it's otherwise too close to tell if one is within that margin. Signs are counted likewise. A percentage is null where the mean size is within the margin. Agreement between methods doesn't show that they're right.", "quantities": [{"quantity": "the binding energy against the free atoms or radicals, in eV, with the Fermi level at mid-gap in amorphous In₃GaZn₂O₈"}, {"quantity": "the energy that passivation takes up, in eV, with atoms exchanged with their elements and the Fermi level at mid-gap in amorphous In₃GaZn₂O₈"}, {"quantity": "the level +1/0 with the passivant, in eV over the valence edge of amorphous In₃GaZn₂O₈", "methods_and_checks": ["Plane-wave PAW DFT, with waves that fade out about a cutoff of 510 eV and end at 561, the one k-point (¼, ¼, ¼) and 0.01 eV of Gaussian smearing. The meta-GGA r²SCAN and the screened hybrid HSE06 each relaxed all the atoms, at a fixed lattice. The learned potential PET-MAD proposed the forms. Each defect is in its lowest held charge, and a group such as OH is whole unless a note says otherwise. A layer's band edges are calculated apart, in the same functional on a k-mesh, and lined up by the potential at its inner atoms. They are the bulk material's, and lack a thin layer's confinement, though a monolayer's are those of the lone sheet. A crystal's have r²SCAN's shift from spin–orbit coupling, which nothing else has, and a glass's lie in the tails of its bands. Against 10 measured activation energies of H₂'s reaction with dangling bonds and of the H's loss, with zero-point terms, HSE06 was 0.35 eV off on average (16% of their size). That missed our marks, but beat predicting no change between like cases. The others' mean misses were: HISS 0.36 eV (17%), r²SCAN 0.39 eV (18%). At the Si and Ge of a channel, its barriers counted from H₂ in the gas were on average 0.33 eV too low (21%), and its energies to free an H atom 0.48 eV too high (18%). Some of the measured barriers count from H₂ dissolved in the oxide, which could move that first error by 0.1 eV (6%) either way. Those are all in Si, SiGe, SiC or SiO₂, and no other material's, passivant's or step's energy was checked. r²SCAN's anharmonic X–H stretches were on average 2.6% from 12 measured ones, some of them on free surfaces. That failed our check, as it did no better between like cases than predicting no change. Against 10 measured levels of dangling bonds at Si and SiC under SiO₂, HSE06 was 0.58 eV off on average (28% of the gap). That failed our check, as it did no better between like cases than predicting no change. On Si its +1/0 levels were on average 0.31 eV too low (28%), and its 0/−1 levels 0.13 eV too high (12%). Against 46 measured levels of main-group defects in bulk crystals, placed in the middle of such stacks' channels, HSE06 gave a value for 43, and was 0.13 eV off on average (7% of the gap). That missed our marks, but beat predicting no change between like cases. Against 24 measured levels of transition metals placed likewise, HSE06 was 0.18 eV off on average (13% of the gap). That passed our check. Against 9 measured levels in insulators, which are less surely assigned, HSE06 gave a value for 7, and was 0.54 eV off on average (8% of the insulator's calculated gap), mostly too low. That missed our marks, but beat predicting no change between like cases. Against 36 measured valence offsets at insulators, HSE06 was 0.73 eV off on average (36% of their size), mostly too low. That missed our marks, but beat predicting no change between like cases. HSE06's isotropic hyperfine couplings were a median of 22% from 9 measured ones. That missed our marks, but beat predicting no change between like cases."], "members": [{"member": "2 H", "note": "In HSE06 these two charges are never the lowest together. In HSE06's charge +4 the passivant has left the vacancy's neighbours, and bonds only to O205 and O212. That charge's energies and levels are those of the open vacancy with the passivant beside it. Bare: In r²SCAN charge +2 lies 0.52 eV lower, by its relaxation alone, once the defect has moved to a site nearby, which isn't counted here. ", "HSE06": 1.5, "TASK": 0.51, "r²SCAN": 0.67}, {"member": "N", "note": "In HSE06 these two charges are never the lowest together. In HSE06's charge +5 the passivant has left the vacancy's neighbours, and bonds only to O228, O205 and O71. The vacancy has itself moved or spread, so that charge's energies and levels include a rearrangement, which the bare defect's may lack. In HSE06's charge +4 the passivant has left the vacancy's neighbours, and bonds only to O205 and O71. The vacancy has itself moved or spread, so that charge's energies and levels include a rearrangement, which the bare defect's may lack. Bare: In r²SCAN charge +2 lies 0.52 eV lower, by its relaxation alone, once the defect has moved to a site nearby, which isn't counted here. With the passivant: In HSE06's charge +5 and +4 every held start rebonded, so that the defect left the site at which it was made, or spread into the glass. A level to a charge that stayed includes that rearrangement, which needn't be undone when the carrier returns. With the passivant: In r²SCAN charge +5 is the lowest in part of the gap, by its relaxation alone, once the defect has moved to a site nearby, which isn't counted here. With the passivant: In HSE06 these atoms have left their sites in the clean stack, by up to 2.3 Å: in charge +3, O219. The energies and levels of such a charge include that rearrangement. ", "HSE06": 1.48, "TASK": 0.21, "r²SCAN": 0.43}], "agreement": {"margin": 0.05, "TASK against HSE06": {"on_each_member's_sign": {"agree": 2, "disagree": 0}, "on_each_pair's_order": {"agree": 0, "disagree": 0, "too_close_to_tell": 1}, "mean_difference": -1.13, "mean_absolute_difference_as_percent_of_the_mean_size": 75.8, "mean_absolute_difference_in_changes_between_members_as_percent_of_their_mean_size": null}, "r²SCAN against HSE06": {"on_each_member's_sign": {"agree": 2, "disagree": 0}, "on_each_pair's_order": {"agree": 0, "disagree": 0, "too_close_to_tell": 1}, "mean_difference": -0.94, "mean_absolute_difference_as_percent_of_the_mean_size": 63.1, "mean_absolute_difference_in_changes_between_members_as_percent_of_their_mean_size": null}}}, {"quantity": "the level +3/+1 with the passivant, in eV over the valence edge of amorphous In₃GaZn₂O₈", "methods_and_checks": ["Plane-wave PAW DFT, with waves that fade out about a cutoff of 510 eV and end at 561, the one k-point (¼, ¼, ¼) and 0.01 eV of Gaussian smearing. The meta-GGA r²SCAN and the screened hybrid HSE06 each relaxed all the atoms, at a fixed lattice. The learned potential PET-MAD proposed the forms. Each defect is in its lowest held charge, and a group such as OH is whole unless a note says otherwise. A layer's band edges are calculated apart, in the same functional on a k-mesh, and lined up by the potential at its inner atoms. They are the bulk material's, and lack a thin layer's confinement, though a monolayer's are those of the lone sheet. A crystal's have r²SCAN's shift from spin–orbit coupling, which nothing else has, and a glass's lie in the tails of its bands. Against 10 measured activation energies of H₂'s reaction with dangling bonds and of the H's loss, with zero-point terms, HSE06 was 0.35 eV off on average (16% of their size). That missed our marks, but beat predicting no change between like cases. The others' mean misses were: HISS 0.36 eV (17%), r²SCAN 0.39 eV (18%). At the Si and Ge of a channel, its barriers counted from H₂ in the gas were on average 0.33 eV too low (21%), and its energies to free an H atom 0.48 eV too high (18%). Some of the measured barriers count from H₂ dissolved in the oxide, which could move that first error by 0.1 eV (6%) either way. Those are all in Si, SiGe, SiC or SiO₂, and no other material's, passivant's or step's energy was checked. r²SCAN's anharmonic X–H stretches were on average 2.6% from 12 measured ones, some of them on free surfaces. That failed our check, as it did no better between like cases than predicting no change. Against 10 measured levels of dangling bonds at Si and SiC under SiO₂, HSE06 was 0.58 eV off on average (28% of the gap). That failed our check, as it did no better between like cases than predicting no change. On Si its +1/0 levels were on average 0.31 eV too low (28%), and its 0/−1 levels 0.13 eV too high (12%). Against 46 measured levels of main-group defects in bulk crystals, placed in the middle of such stacks' channels, HSE06 gave a value for 43, and was 0.13 eV off on average (7% of the gap). That missed our marks, but beat predicting no change between like cases. Against 24 measured levels of transition metals placed likewise, HSE06 was 0.18 eV off on average (13% of the gap). That passed our check. Against 9 measured levels in insulators, which are less surely assigned, HSE06 gave a value for 7, and was 0.54 eV off on average (8% of the insulator's calculated gap), mostly too low. That missed our marks, but beat predicting no change between like cases. Against 36 measured valence offsets at insulators, HSE06 was 0.73 eV off on average (36% of their size), mostly too low. That missed our marks, but beat predicting no change between like cases. HSE06's isotropic hyperfine couplings were a median of 22% from 9 measured ones. That missed our marks, but beat predicting no change between like cases."], "members": [{"member": "H", "note": "In HSE06's charge +3 the passivant has left the vacancy's neighbours, and bonds only to O205. The vacancy has itself moved or spread, so that charge's energies and levels include a rearrangement. This site's other passivants may count from the higher form, so their energies needn't compare with these. Bare: In HSE06's charge +2 the form given has rebonded, so that the defect left the site at which it was made, or spread into the glass. A level to a charge that stayed includes that rearrangement, which needn't be undone when the carrier returns. Bare: In r²SCAN charge +2 lies 0.32 eV lower, by its relaxation alone, once the defect has moved in another way, which isn't counted here. With the passivant: In HSE06 these atoms have left their sites in the clean stack, by up to 1.9 Å: in charge +3, O196. The energies and levels of such a charge include that rearrangement. With the passivant: In HSE06's charge +3 the stack has rebonded well beyond the defect, and an atom over 5 Å away has moved by over 1 Å. Its energy and levels include that rearrangement.", "HSE06": 2.77, "TASK": 1.67, "r²SCAN": 1.81}, {"member": "N", "note": "In HSE06 these two charges are never the lowest together. In HSE06's charge +5 the passivant has left the vacancy's neighbours, and bonds only to O228, O205 and O71. The vacancy has itself moved or spread, so that charge's energies and levels include a rearrangement, which the bare defect's may lack. In HSE06's charge +4 the passivant has left the vacancy's neighbours, and bonds only to O205 and O71. The vacancy has itself moved or spread, so that charge's energies and levels include a rearrangement, which the bare defect's may lack. Bare: In r²SCAN charge +2 lies 0.52 eV lower, by its relaxation alone, once the defect has moved to a site nearby, which isn't counted here. With the passivant: In HSE06's charge +5 and +4 every held start rebonded, so that the defect left the site at which it was made, or spread into the glass. A level to a charge that stayed includes that rearrangement, which needn't be undone when the carrier returns. With the passivant: In r²SCAN charge +5 is the lowest in part of the gap, by its relaxation alone, once the defect has moved to a site nearby, which isn't counted here. With the passivant: In HSE06 these atoms have left their sites in the clean stack, by up to 2.3 Å: in charge +3, O219. The energies and levels of such a charge include that rearrangement. "}]}]}